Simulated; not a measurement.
{"material": "Cmcm LaRh(010) on Pm-3m TbHg(110)", "family": "joints between two conductors", "design": {"substrate": "TbHg", "film": "LaRh", "fit": 1}, "method": "One abrupt interface between two stoichiometric slabs in vacuum, at 0 K, with the film strained to the substrate. Indices are on the axes of each space group's standard setting. Each crystal was relaxed beforehand in r²SCAN+rVV10 in VASP. The learned potential PET-MAD ranked its faces and endings, and with D3 chose the arrangement, and but for magnetic metals and some other magnets set the film's thinning and inner displacements and each slab's far face, which DFT holds as they are. r²SCAN+rVV10 in our DFT code (PAW, 480 eV, dipole correction) relaxed up to 6 Å on each side of the interface, and the same atoms of each slab alone, for up to three pairs of endings. The values are those of the pair with the highest work of separation less the cost of its two cuts, which is the potential's less what the bare slabs gain in DFT.", "check_against_measurements": {"summary": "The works were compared with published values for 30 pairs. The 6 pairs of solid elements, whose values rest on estimated surface energies, were 0.27 J/m² off (root mean square), but the 24 of a metal on a carbide, nitride or boride, mostly measured as liquid drops and then raised by 28% (the median by which the solid metals' calculated surface energies exceed their liquids' measured surface tensions), were 1.3 J/m² too high on average, and their differences hardly beat predicting none (1.15 against 1.26 J/m²). The work functions of 41 faces, nearly all of elements, were 0.31 eV off, and 0.11 eV too low on average. Works between other compounds, and the distance, are unchecked. About a fifth of the library was added after this comparison: most of its magnets, ordered alloys and semimetals, every crystal of over 24 atoms, and those with Pr, Nd or a noble gas.", "properties": {"work of separation": {"bar": "missed, with an error in a change of 1.18 J/m², against a bar of 0.45 and 1.44 for predicting no change", "least_change_taken_as_resolved": "1.45 J/m²"}, "contact potential": {"bar": "missed, with an error in a change of 0.41 eV, against a bar of 0.30 and 0.82 for predicting no change", "least_change_taken_as_resolved": "0.45 eV"}}}, "known_limit": "Where our DFT code holds a lanthanide's 4f shell in the core, it uses pslibrary's PAW files with an added f projector. That projector was set by agreement with VASP, so a repeat in VASP isn't wholly independent.", "warnings": ["The 4f electrons of Tb are held in the core, as for a trivalent atom, by pslibrary's PAW files with an added f projector that was set by agreement with VASP.", "Nothing tests how far the two crystals would react in time, or whether this interface could be grown. Other faces, endings or oxygen contents can give very different values."], "caution": "Some of these results are doubtful; see the notes after them.", "substrate": {"formula": "TbHg", "space_group": "Pm-3m", "lattice_lengths_A": [3.695, 3.695, 3.695], "face": "(110)", "cells_in_the_ending": 1, "outer_planes_before_relaxing": "TbHg, TbHg at 2.6 Å", "on_the_relaxed_bare_face": "each element's outermost atom lies at a depth of 0.0 Å for Tb and 0.0 Å for Hg", "bare_work_function_eV": 3.74}, "film": {"formula": "LaRh", "space_group": "Cmcm", "lattice_lengths_A": [3.966, 11.513, 4.098], "face": "(010)", "cells_in_the_ending": 1, "outer_planes_before_relaxing": "La, Rh at 0.6 Å, Rh at 2.6 Å", "on_the_relaxed_bare_face": "each element's outermost atom lies at a depth of 0.0 Å for La and 0.6 Å for Rh", "note": "The lattice lengths are the unstrained crystal's, and the bare levels the strained film's.", "bare_work_function_eV": 2.81}, "fit": "6 cells of LaRh(010) on 5 of TbHg(110), with [201] along [1-1-2], in 96.5 Å² and 98 atoms; the film is strained by +1.9% and −2.8% in the plane and +1.0% along its normal", "values": {"work_of_separation_J_per_m2": 1.67, "shortest_distance_across_A": 2.71, "contact_potential_eV": -0.93}, "standard_errors": {}, "definitions": {"work_of_separation_J_per_m2": "The energy to part the interface into two relaxed slabs, with the film still strained.", "shortest_distance_across_A": "The shortest distance between an atom of the substrate and one of the film.", "contact_potential_eV": "The film's work function less the substrate's, on the bare faces that join."}, "search": ["the learned potential PET-MAD, with D3's dispersion, relaxed 32 placings, and has a work of separation of 1.86 J/m² for this one", "TbHg ends, before relaxing and in one cell of its face, in TbHg, TbHg at 2.6 Å", "LaRh ends, before relaxing and in one cell of its face, in La, Rh at 0.6 Å, Rh at 2.6 Å", "the potential has no spin, and was given Y in place of Tb"], "other_endings": [], "bonding": "shortest distance across 2.71 Å (Rh–Tb, the film's atom first); contacts within 1.17 times their covalent radii and 0.7 Å of both atoms' shortest: Rh–Tb 9.3 per nm² at 2.71–3.28 Å, Rh–Hg 3.1 per nm² at 2.99–3.15 Å, La–Hg 8.3 per nm² at 3.14–3.47 Å, La–Tb 4.1 per nm² at 3.23–3.67 Å", "structure": {"cell_A": [[-7.389, 5.225, 0.0], [-3.695, -10.45, 0.0], [0.0, 0.0, 35.84]], "symbols": "Tb Hg Tb Hg Tb Hg Tb Hg Tb Hg Tb Hg Tb Hg Tb Hg Tb Hg Tb Hg Tb Hg Tb Hg Tb Hg Tb Hg Tb Hg Tb Hg Tb Hg Tb Hg Tb Hg Tb Hg Tb Hg Tb Hg Tb Hg Tb Hg Tb Hg La Rh Rh La La Rh Rh La La Rh Rh La La Rh Rh La La Rh Rh La La Rh Rh La La Rh Rh La La Rh Rh La La Rh Rh La La Rh Rh La La Rh Rh La La Rh Rh La", "substrate_atoms": 50, "positions_from_the_learned_potential_A": [[-7.39, -5.24, 7.04], [-5.55, -2.62, 7.02], [-7.39, -2.62, 9.65], [-5.54, -5.23, 9.62], [-7.39, -5.22, 12.26], [-5.54, -2.61, 12.26], [-7.35, -2.68, 14.96], [-5.47, -5.19, 14.91], [-7.41, -5.23, 17.7], [-5.31, -2.68, 17.54], [-7.39, -0.01, 7.04], [-5.55, 2.6, 7.02], [-7.39, 2.6, 9.65], [-5.54, -0.0, 9.62], [-7.39, -0.0, 12.26], [-5.54, 2.61, 12.26], [-7.48, 2.59, 14.75], [-5.53, 0.04, 14.81], [-7.27, -0.13, 17.44], [-5.64, 2.75, 17.07], [-3.7, -5.24, 7.04], [-1.85, -2.62, 7.02], [-3.69, -2.62, 9.65], [-1.85, -5.23, 9.62], [-3.69, -5.22, 12.26], [-1.85, -2.61, 12.26], [-3.67, -2.57, 14.91], [-9.25, -0.06, 14.88], [-3.56, -5.25, 17.68], [-1.76, -2.72, 17.43], [-3.7, -0.01, 7.04], [-5.55, -7.85, 7.02], [-3.69, 2.6, 9.65], [-1.85, -0.0, 9.62], [-3.69, -0.0, 12.26], [-5.54, -7.84, 12.26], [-7.34, -7.76, 14.81], [-1.88, 0.07, 14.86], [-3.81, 0.25, 17.51], [-5.51, -7.82, 17.38], [-7.39, 5.21, 7.04], [-9.24, -2.62, 7.02], [-3.69, -7.85, 9.65], [-9.24, -5.23, 9.62], [0.0, 0.0, 12.26], [-9.24, -2.61, 12.26], [-3.64, -7.86, 14.9], [-9.27, -5.26, 14.9], [-0.28, -0.12, 17.53], [-9.25, -2.66, 17.53], [-7.74, 3.37, 28.82], [-8.66, 0.75, 28.24], [-1.28, -0.1, 26.22], [-2.21, -2.72, 25.69], [-1.34, -0.09, 23.04], [-2.24, -2.75, 22.61], [-7.81, 3.66, 20.27], [-8.54, 0.97, 20.34], [-5.9, -8.82, 28.82], [-3.12, -0.99, 28.24], [-6.82, -7.07, 26.22], [-4.06, 0.77, 25.69], [-6.89, -7.11, 23.28], [-3.99, 0.77, 22.38], [-2.18, 0.97, 19.74], [-3.29, -1.5, 20.17], [-5.9, -0.11, 28.82], [-6.82, -2.73, 28.24], [-6.82, 1.64, 26.22], [-7.75, -0.97, 25.69], [-6.75, 1.66, 23.21], [-7.72, -0.95, 22.56], [-5.81, -0.15, 20.02], [-6.99, -2.63, 20.22], [-9.59, -1.86, 28.82], [-10.51, -4.47, 28.24], [-3.13, -5.33, 26.22], [-4.06, -7.94, 25.69], [-3.15, -5.32, 23.13], [-3.91, -7.95, 22.65], [-2.37, -6.65, 20.18], [-10.34, -4.22, 20.33], [-4.05, -3.6, 28.82], [-4.97, -6.22, 28.24], [-4.98, -1.84, 26.22], [-5.9, -4.46, 25.69], [-5.02, -1.83, 23.19], [-5.91, -4.46, 22.65], [-4.23, -4.06, 20.27], [-5.21, -6.67, 20.36], [-7.74, -5.34, 28.82], [-4.97, 2.49, 28.24], [-8.67, -3.58, 26.22], [-9.6, -6.2, 25.69], [-8.61, -3.58, 23.3], [-9.64, -6.21, 22.6], [-7.68, -5.32, 20.57], [-5.06, 2.54, 20.13]], "relaxed_positions_A": [[-7.39, -5.24, 7.04], [-5.55, -2.62, 7.02], [-7.39, -2.62, 9.65], [-5.54, -5.23, 9.62], [-7.39, -5.22, 12.26], [-5.54, -2.61, 12.26], [-7.36, -2.68, 14.92], [-5.42, -5.17, 14.96], [-7.29, -5.26, 17.75], [-5.39, -2.79, 17.38], [-7.39, -0.01, 7.04], [-5.55, 2.6, 7.02], [-7.39, 2.6, 9.65], [-5.54, -0.0, 9.62], [-7.39, 0.0, 12.26], [-5.54, 2.61, 12.26], [-7.46, 2.62, 14.72], [-5.5, 0.13, 14.79], [-7.26, -0.09, 17.35], [-5.59, 2.75, 17.04], [-3.7, -5.24, 7.04], [-1.85, -2.62, 7.02], [-3.69, -2.62, 9.65], [-1.85, -5.23, 9.62], [-3.69, -5.22, 12.26], [-1.85, -2.61, 12.26], [-3.7, -2.53, 14.84], [-9.31, -0.03, 14.89], [-3.58, -5.37, 17.7], [-1.9, -2.89, 17.25], [-3.7, -0.01, 7.04], [-5.55, -7.85, 7.02], [-3.69, 2.6, 9.65], [-1.85, -0.0, 9.62], [-3.69, 0.0, 12.26], [-5.54, -7.84, 12.26], [-7.29, -7.75, 14.8], [-1.86, 0.07, 14.95], [-3.85, 0.23, 17.58], [-5.45, -8.0, 17.32], [-7.39, 5.21, 7.04], [-9.24, -2.62, 7.02], [-3.69, -7.85, 9.65], [-9.24, -5.23, 9.62], [0.0, 0.0, 12.26], [-9.24, -2.61, 12.26], [-3.62, -7.9, 14.9], [-9.25, -5.3, 14.94], [-0.39, -0.4, 17.71], [-9.18, -2.68, 17.5], [-7.76, 3.52, 28.97], [-8.68, 0.9, 28.39], [-1.29, 0.05, 26.37], [-2.22, -2.57, 25.84], [-1.4, 0.06, 23.05], [-2.18, -2.59, 22.74], [-7.82, 3.79, 20.57], [-8.41, 1.06, 20.32], [-5.91, -8.67, 28.97], [-3.13, -0.84, 28.39], [-6.84, -6.92, 26.37], [-4.07, 0.92, 25.84], [-6.87, -6.95, 23.38], [-4.04, 0.86, 22.38], [-2.4, 0.66, 19.82], [-3.44, -1.91, 20.11], [-5.91, 0.04, 28.97], [-6.83, -2.58, 28.39], [-6.84, 1.79, 26.37], [-7.77, -0.82, 25.84], [-6.76, 1.8, 23.31], [-7.77, -0.82, 22.63], [-5.62, -0.01, 20.07], [-7.06, -2.4, 20.19], [-9.6, -1.71, 28.97], [-10.52, -4.32, 28.39], [-3.14, -5.18, 26.37], [-4.07, -7.79, 25.84], [-3.23, -5.15, 23.09], [-3.88, -7.82, 22.71], [-2.34, -6.55, 20.14], [-10.22, -4.2, 20.32], [-4.06, -3.45, 28.97], [-4.98, -6.07, 28.39], [-4.99, -1.69, 26.37], [-5.92, -4.31, 25.84], [-5.01, -1.66, 23.29], [-5.87, -4.27, 22.62], [-4.94, -4.39, 19.87], [-5.25, -7.02, 20.35], [-7.76, -5.19, 28.97], [-4.98, 2.64, 28.39], [-8.68, -3.43, 26.37], [-9.61, -6.05, 25.84], [-8.61, -3.46, 23.39], [-9.54, -6.08, 22.7], [-7.53, -5.28, 20.66], [-5.11, 2.71, 20.14]], "largest_force_eV_per_A": 0.033}, "notes_on_the_results": {"warnings": ["The joined cell has rearranged, moving an atom of Rh in LaRh by 1.5 Å, and another search could end elsewhere."]}, "run_times": ["structure search with the learned potential PET-MAD and D3 (98 atoms): 108 s on 16 vCPUs (AMD EPYC).", "r²SCAN+rVV10 relaxation of a slab in our DFT code, 3 runs (48 to 98 atoms): 45 to 486 s each on 16 vCPUs (AMD EPYC, Intel Xeon).", "r²SCAN+rVV10 single point of a slab in our DFT code, 3 runs (48 to 98 atoms): 46 to 513 s each on 16 vCPUs (AMD EPYC, Intel Xeon)."]}